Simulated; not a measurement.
{"formula": "LaMoO4", "space_group": "Cmcm", "property": "magnetic ordering temperature, exchange couplings and magnons", "method": {"name": "r²SCAN+U (U = 2.7 eV on Mo) fit to collinear orders' energies, with a classical Monte Carlo", "program": "The DFT code and UppASD 6.0.2", "known_error": "On oxides and fluorides with a U it was mostly too low, and came within a quarter of the measured ordering temperature for 7 of 9 in our first test but only 1 of 11 in a second, where it gave 0.1 to 2 times the measured one, and it was far too high for a ferromagnetic iodide."}, "notes": ["The couplings are from the energies of collinear orders, with the relaxed crystal held. 14 runs were made, in cells of up to 48 atoms. The k-meshes have 12 to 24 points.", "The Curie–Weiss temperature is much rougher than an ordering temperature, and can have the wrong sign where couplings compete.", "A coupling's neighbours are the number of such pairs that an atom of its first site has, on average.", "With the same couplings, quantum spins S would have mean-field and Curie–Weiss temperatures (S + 1)/S times as large as these classical ones.", "With a U the couplings and magnons may still be too strong. Classical spins order too low, which can hide that in the temperature.", "The remaining notes are on the crystal's structure and ground state.", "The gap in r²SCAN+U may be too narrow, but a U on Mo or W can also open a gap in a crystal that is really a metal.", "r²SCAN+U can choose the wrong magnetic order, or give one to a crystal that really has none.", "A U can give moments to a compound with one d electron that really has none, as it does the metal SrVO₃, and VO₂, whose ions really pair."], "caution": "Some of these results are doubtful; see the notes after them.", "structure": {"cell": {"a": 3.953, "b": 10.797, "c": 8.573}, "sites": [["La", "4a", 0, 0, 0], ["Mo", "4c", 0, 0.2988, 0.25], ["O", "4c", 0, 0.134, 0.25], ["O", "4c", 0, 0.8479, 0.25], ["O", "8f", 0, 0.3808, 0.0564]], "relaxed_in": "r²SCAN+U (U = 2.7 eV on Mo)", "starting_structure": "a calculated one from the Alexandria database"}, "values": {"neel_temperature_K": 27, "mean_field_temperature_K": 99, "curie_weiss_temperature_K": -98, "model_keeps_the_order": true, "magnon_bandwidth_meV": 51, "fastest_magnon_speed_km_per_s": 29, "mean_spins_with_what_they_induce_μB": {"Mo": 1.0}, "chief_couplings": [{"pair": "Mo–Mo", "distance_Å": 3.95, "neighbours": 2, "spins": "opposed", "J_meV": -11.5}, {"pair": "Mo–Mo", "distance_Å": 4.84, "neighbours": 4, "spins": "half opposed", "J_meV": 0.01}, {"pair": "Mo–Mo", "distance_Å": 5.75, "neighbours": 4, "spins": "half opposed", "J_meV": 0.01}, {"pair": "Mo–Mo", "distance_Å": 6.1, "neighbours": 2, "spins": "parallel", "J_meV": 0.06}, {"pair": "Mo–Mo", "distance_Å": 7.27, "neighbours": 2, "spins": "opposed", "J_meV": -1.2}]}, "ground_state": {"method": "r²SCAN+U", "program": "dft", "energy_above_hull_meV_per_atom": 54, "magnetic_order": "antiferromagnetic"}, "notes_on_the_results": {"notes": ["They are fitted to E = −Σ J e·e over pairs of unit vectors, so a positive J favours parallel spins. There are 7 couplings, out to 7.3 Å, which take in those of longer bonds. The fit misses the energies by 0.01 meV per spin, where those energies span 26 meV per spin.", "All of one atom's couplings add up to: Mo +25.6 meV. In such a sum each counts as positive where it favours this order. In the model, parallel spins lie 25 meV per spin above this order, with the structure held.", "This order isn't quite stable in the model, but cooling it in UppASD finds nothing that is lower by a thousandth of its energy.", "In one direction its order has next to no stiffness, since its layers or chains are hardly coupled or since couplings cancel, and a lone layer or chain of such spins never quite orders. So the Monte Carlo's figure is only an estimate: the temperature at which the order spreads across the finite sample that was simulated, or across one of its layers. Whether and where the real crystal orders would depend on its anisotropy and on quantum fluctuations, which are left out.", "The magnons are from linear spin-wave theory without anisotropy. The long waves' speed in the slowest direction couldn't be settled.", "The remaining notes are on the crystal's structure and ground state.", "The crystal's relaxation began in space group P2_1/c with 24 atoms in the primitive cell, and ended within 0.03 Å of the higher symmetry of space group Cmcm.", "Another structure of this formula, one from Alexandria in space group C2/c, lies 44 meV per atom below the crystal."]}, "run_times": {"this_property": ["r²SCAN+U single point, 11 runs (spin-polarised): from 12 s (24 atoms, 24 k-points) to 33 s (48 atoms, 18 k-points) on 16 vCPUs (AMD EPYC), summing to 4.0 min.", "r²SCAN+U single point, 3 runs (24 atoms, 24 k-points, spin-polarised): 35 to 52 s each on 4 vCPUs (AMD EPYC), summing to 2.3 min.", "UppASD, classical Heisenberg Monte Carlo temperature scan with the model's ground state and spin waves (4 spins and 28 couplings per cell, supercells of some thousands of spins): 22 s on 16 vCPUs (Intel Xeon).", "Together these used 79 vCPU-minutes."]}}